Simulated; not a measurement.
{"formula": "In2BP3O12", "space_group": "P6_3/m", "property": "the gap's shift by zero-point motion and by warming, and its slope", "method": {"name": "the gap with temperature, starting from the crystal as relaxed in r²SCAN", "program": "ABINIT 10.8.3; the learned potential PET-OMAD; our DFT code; the learned potential PET-MAD", "settings": {"functional": "PBEsol"}, "run_in": "PBEsol", "in_general": "Second-order perturbation theory (Allen, Heine and Cardona, non-adiabatic) shifts the ground state's band edges by PBEsol's or r²SCAN's harmonic phonons, corrected for long polar waves. Thermal expansion comes from a learned potential, which relaxes the crystal itself, and its effect from the ground state's method. Anharmonicity, spin–orbit coupling and excitons are omitted. PBE's zero-point shifts mostly lie within 25% of measured ones (Miglio and others, 2020), and slopes are usually too gentle. A run that names no functional takes r²SCAN where the tool allows that for the crystal, and otherwise PBEsol. In our tests on 15 crystals, r²SCAN's zero-point shifts were 40% over measured ones at the median. PBEsol's shifts are ABINIT's or Quantum ESPRESSO 7.5's, with our own pseudopotentials. r²SCAN's are VASP's, from displaced supercells. Our scripts join the sums and work out α, the expansion, supercells' force constants and, outside ABINIT, the longest waves."}, "values": {"zero-point_shift_of_the_gap_in_meV": null, "shift_of_the_gap_at_300_K_from_the_static_crystal's_in_meV": null, "change_of_the_gap_with_temperature_near_300_K_in_meV/K": null, "change_of_the_gap_with_temperature_near_300_K_at_a_fixed_lattice_in_meV/K": -1.36, "zero-point_shift_of_the_gap_at_a_fixed_lattice_in_meV": -665, "shift_of_the_gap_at_300_K_at_a_fixed_lattice_in_meV": -924, "band_gap_at_300_K_in_eV": null, "Fröhlich_coupling_α_of_the_more_strongly_coupled_carrier": 7.3, "electronic_permittivity_in_PBEsol": 2.9, "static_permittivity_in_PBEsol": 6.6, "mean_energy_of_the_polar_phonons_in_PBEsol_in_meV": 65}, "structure": {"cell": {"a": 8.205, "c": 7.8}, "sites": [["In", "4f", "1/3", "2/3", 0.0447], ["B", "2a", 0, 0, 0.25], ["P", "6h", 0.3501, 0.0417, 0.25], ["O", "6h", 0.0612, 0.1878, 0.25], ["O", "6h", 0.1244, 0.5131, 0.25], ["O", "12i", 0.1542, 0.735, 0.5866]], "relaxed_in": "r²SCAN", "starting_structure": "a measured one from the Crystallography Open Database"}, "notes_on_the_results": {"notes": ["The gap with temperature, by the non-adiabatic theory of Allen, Heine and Cardona in ABINIT, with PBEsol's electrons and harmonic phonons in the ground state's own cell. Relaxed again in PBEsol, the atoms move by up to 0.01 Å. Between the ground state's band edges PBEsol has a gap of 4.11 eV.", "At a fixed lattice, zero-point motion moves the valence edge (at Γ) by +439 meV and the conduction edge (at Γ) by −226, and so the gap by −665. At 300 K these are +594, −330 and −924 meV.", "For comparison, the long-range field of polar phonons alone would bind a hole by 479 meV (α = 7.3, with ⟨√m⟩² = 6.1 electron masses), and an electron by 149 meV (α = 2.3, with ⟨√m⟩² = 0.59 electron masses). That is Fröhlich's αħω, with ε∞ = 2.9, ε₀ = 6.6 and a mean polar phonon of 65 meV.", "The phonons' mean energy is 64 meV. The atoms' root mean square displacements along one axis at 0 and 300 K are, in pm: B 5.3 and 8.2; O 6.2 and 10.9; P 4.1 and 7.7; In 3.6 and 8.3.", "The thermal expansion is by the quasi-harmonic approximation to first order, in the learned potential PET-OMAD, on a structure that the potential relaxed and DFT didn't. Put on the ground state's own cell, it changes the volume by +0.57% at 0 K and +0.17% at 300 K, by which temperature it has changed a by +0.07% and c by +0.03%. In r²SCAN that moves the gap by −24 and −7 meV, with a slope of +0.051 meV/K near 300 K. A second learned potential, PET-MAD, gives its own expansion, likewise of a structure that it relaxed, by which the gap in r²SCAN moves by −37 and −49 meV, with a slope of −0.079 meV/K. The two potentials differ too much for either to be trusted.", "At a fixed lattice, the gap changes by −1.360 meV/K near 300 K. With the expansion's −24 and −7 meV, its shifts at 0 and 300 K would be −690 and −930 meV, with a slope of −1.309 meV/K, but those totals count as no value.", "The phonons were calculated on one mesh, 2×2×2, and interpolated to 12×12×12, with ABINIT's correction for longer polar waves. Halving the finer mesh moves the shifts at 0 and 300 K by 9 and 1 meV, and the slope by 0.04 meV/K. A hole couples so strongly that it may well trap itself, which this theory leaves out. The sum's broadening, of 20 meV, makes the polar phonons' part of the slope a tenth or two too steep."]}, "run_times": {"this_calculation": ["The learned potential PET-OMAD, relaxation, and quasi-harmonic phonons in supercells (36-atom unit cell): 3.2 min on 16 vCPUs (AMD EPYC).", "Our DFT code, r²SCAN single point, 7 runs (36 atoms, 5×5×5 k-mesh): 6 to 18 s each on 16 vCPUs, summing to 73 s.", "Our DFT code, r²SCAN single point with band energies, 7 runs (36 atoms, 3×3×3 k-mesh, bands at 21 k-points): 6 to 19 s each on 16 vCPUs, summing to 66 s.", "The learned potential PET-MAD, relaxation, and quasi-harmonic phonons in supercells (36-atom unit cell): 4.6 min on 16 vCPUs (AMD EPYC)."]}}